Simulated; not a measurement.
{"formula": "Ba5Pt2Ag", "space_group": "I4/mcm", "property": "optical response and colour of a metal", "method": {"name": "r²SCAN", "program": "dft", "known_error": "In our tests on 21 metals, its reflectance near 633 nm missed the measured one by 4 percentage points in the median, but by 19 to 28 in copper, TiN and AuAl₂, and in an earlier test by 38 in VN."}, "notes": ["The spectrum is that of independent particles, without local fields or spin–orbit coupling. The free electrons' damping isn't calculated, but taken as 0.1 eV. The transitions between bands are smeared by 0.1 eV, and their lifetimes, which would smooth peaks and dips, are left out.", "A reflectance is a flat surface's at normal incidence, and the colour is that of its mirror reflection in daylight. They and ε are means over polarisations. The film is free-standing and has that mean ε, and the sunlight is AM1.5G. The sphere is far smaller than the wavelength, and a value for a range is a mean over photon energy. The dip is the lowest clear local minimum from 390 to 750 nm, and its place is only rough.", "The lowest plasmon is taken as the first energy at which ε₁ rises through zero with an ε₂ under 2, or under 5 if that zero is sharp. The strongest peak of energy loss can lie far higher."], "structure": {"cell": {"a": 8.577, "c": 16.011}, "sites": [["Ba", "4c", 0, 0, 0], ["Ba", "16l", 0.1679, 0.6679, 0.1319], ["Pt", "8h", 0.3706, 0.8706, 0], ["Ag", "4a", 0, 0, 0.25]], "relaxed_in": "r²SCAN", "starting_structure": "a calculated one from the Alexandria database"}, "values": {"unscreened_plasma_energy_of_free_electrons_eV": 1.84, "least_unscreened_plasma_energy_over_polarisations_eV": 1.64, "polarisation_of_plasmon_and_onset": "along c", "lowest_plasmon_eV": 7.4, "interband_onset_eV": null, "reflectance_percent": {"450 nm": 34, "550 nm": 47, "633 nm": 47, "650 nm": 49}, "permittivity_at_633_nm": {"ε1": -2.3, "ε2": 8.6}, "dip_in_reflectance": {"wavelength_nm": 400, "reflectance_percent": 30}, "interband_ε2": {"0.5 eV": 67, "0.75 eV": 43, "1 eV": 32, "1.25 eV": 21, "1.5 eV": 14, "2 eV": 8.6, "3 eV": 6.2, "5 eV": 3.5}, "plasmonic_quality_−ε1/ε2_at_633_nm": 0.26, "colour_CIELAB": {"L*": 73, "a*": -3, "b*": 14, "C*": 14}, "sunlight_absorbed_by_an_opaque_piece_percent": 46, "daylight_through_a_10_nm_film_percent": 47, "width_of_hyperbolic_range_eV": 0.0, "absorption_of_a_small_sphere_in_water_um2_per_um3": {"400 to 700 nm": 31, "700 to 1350 nm": 8.6}, "mean_interband_ε2_from_800_to_2500_nm": 33}, "ground_state": {"method": "r²SCAN", "program": "dft", "energy_above_hull_meV_per_atom": 44, "magnetic_order": "none"}, "notes_on_the_results": {"notes": ["The free electrons' plasma energy is 1.84 eV (1.6 across c and 2.2 along c). The plasmon is given for light polarised along c, where the crystal conducts best. That polarisation's ε₁ first rises through zero at 2.84 eV, but with an ε₂ of 3.8 that is too damped to count as a plasmon. With such a loss a zero counts only if its width is under a fifth of its energy, and this one's width is 1.06 eV. The lowest zero that is sharp, or has little loss, is the plasmon at 7.40 eV. By axis, the lowest plasmons are: 7.14 eV (a zero at 2.55 eV is too damped) across c and 7.40 eV (a zero at 2.84 eV is too damped) along c.", "Up to 8 eV, the mean ε₂ of the transitions between bands has a local peak of 8.8 at 3.4 eV. For light polarised along c, the ε₂ of the transitions between bands is already over 1 at 0.3 eV, the lowest energy that is looked at, so no onset is given. A clear window, in which it stays under 1 just above the plasmon, is looked for only where the plasmon lies under 5 eV.", "At 633 nm, by axis, ε is −0.90 + 9.1i across c and −5.0 + 7.4i along c. Depending on the polarisation, it reflects 43% across c and 56% along c, a contrast of 13 points.", "Between 0.5 and 5 eV, a small sphere of it in water absorbs with its most prominent peak at 2.48 eV, where its cross-section for each volume is 40 μm² per μm³ and ε is −1.5 + 5.1i for the polarisation that absorbs most. By 5 eV that cross-section has risen further, to 109. The sphere's plasmon needs ε₁ near −3.5 and a small ε₂.", "From 3.41 eV to 4.06 eV, ε₁ is negative for one polarisation and positive for another, and that is the widest of several such stretches. But to count as hyperbolic it has to be larger in size than ε₂ in both, and no such range is 0.05 eV wide. Within that stretch it comes nearest at 3.84 eV, where ε is −2.6 + 6.4i across c and 1.3 + 6.1i along c."]}, "run_times": {"this_property": ["r²SCAN single point with independent-particle optics (16 atoms, 5×5×5 k-mesh, 331 bands, k·p interpolation between the k-points): 5.5 min on 4 vCPUs (Intel Xeon)."]}}